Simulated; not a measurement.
{"material": "amorphous SiO₂/largely crystalline HfO₂ with an oxide layer of 50% Mo and 50% Y", "family": "dipole layers between amorphous silica and largely crystalline hafnia", "design": {"dopant": "Y", "codopant": "Mo", "share": 50}, "added_cations_1e14_per_cm2": {"Mo": 3.63, "Y": 3.63}, "method": "Learned potentials made this structure. NEP89 quenched the two films, and PET-MAD relaxed them, and then, with every mass set to 25 u, melted the middle of the stack at 5000 K, held it at 3200 K for 4.5 ps, cooled it to 1400 K in 9 ps and then to 100 K, and relaxed it. r²SCAN at 500 eV (PAW, Γ point, dipole correction) then relaxed it for up to 12 steps, towards 0.12 eV/Å. Atoms tagged 0 stayed where the potentials put them, and those tagged 2 moved as one body. The undoped stacks' and crystalline oxides' values were calculated beforehand in the DFT code, with the same PAW files. A threshold shift is the vacuum step of a blank, which is the same stack with a layer of HfO₂, less this stack's.", "check_against_measurements": "This method missed its check: for six elements, differences between mean shifts were 0.32 V off, where 0.25 was allowed and predicting no change gives 0.44. That supports a large change's direction, and not its size. The other quantities are unchecked. No measured shift was compared for Mo. Measured with Y alone, in other stacks: −0.14 V for 0.1 nm of its oxide, and −0.22 V for 0.7 nm (Zheng et al., IEEE Transactions on Electron Devices, 2022).", "limits": "There is no silicon channel, gate metal or fixed charge, and the layer was put at the interface by hand. The potentials have no explicit long-range electrostatics. PET-MAD's energies favour large dipoles more than r²SCAN's do, so it probably exaggerates differences between layers. The slab's free faces can set its gap. The melt's height is fixed by an assumed volume for each oxide, which the added thickness mostly repeats.", "note": "This is one small glass. Its step scatters from glass to glass by 0.6 to 1.2 V, depending on the layer, so only the mean of many is a prediction. A state's shares are as the DFT code divides it among the atoms, and another division would give other shares.", "zero_of_the_shifts": "The blank only adds HfO₂ to HfO₂, which should shift nothing, yet its vacuum step lies 0.26 ± 0.05 V from that of the stack with no layer, for an unknown cause. So the zero of these shifts is unsure by about that much, and those from the blank were mostly more negative than the measured ones. This layer's mean shift is negative from the blank and positive from the stack with no layer, so the calculation doesn't show which way it moves a threshold.", "threshold_shift_of_all_cells_V": {"mean": -0.226, "standard_error": 0.074, "cells": 128, "mean_from_the_stack_with_no_layer": 0.039}, "r2SCAN": {"vacuum_step_hafnia_less_silica_eV": -0.928, "slab_gap_eV": 3.125, "highest_filled_state_shares": {"O": 0.95, "Si": 0.0, "Hf": 0.05, "Y": 0.0, "Mo": 0.0}, "lowest_empty_state_shares": {"O": 0.38, "Si": 0.0, "Hf": 0.04, "Y": 0.02, "Mo": 0.56}, "threshold_shift_V": -0.126, "largest_force_left_eV_per_angstrom": 0.09, "dopants": {"Mo": {"effective_coordination_number": 3.94, "oxygen_bond_angstrom": 1.772, "share_of_its_oxygens_on_Si": 0.0, "share_of_its_oxygens_on_Hf": 0.38}, "Y": {"effective_coordination_number": 5.35, "oxygen_bond_angstrom": 2.258, "share_of_its_oxygens_on_Si": 0.25, "share_of_its_oxygens_on_Hf": 0.3}}, "Si_O_Si_bridges": 46, "oxygens_on_one_Si": 4, "O_O_bonds": 0}, "structure_from_the_learned_potentials": {"cell_angstrom": [10.5, 10.5, 30.0], "elements": "O Si O O O Si Si Si Si O O Si O O Si O O Si O O O Si O O O O O Si Si Si O O O O O Si O Si O Si O O O Si Si O O O Si Si O O Si O Si O O O O O O Si O O Si O O O O O O Si Hf O O Hf O Hf O Hf O O Hf O Hf O O O O O Hf Hf Hf O O Hf O O O Hf O Hf O Hf O O O O Hf Hf Hf Hf O Hf O O O Hf O O O O O Hf O Hf O O O O Hf O O O O Hf O O O O O Hf O O O O Y O Mo O O O O O O O Mo Y O O O O O O Mo O Mo Y Y O", "tags": "00010110100001111010110111100011010001011100000110011110100001100101011122221121112222111111222122112222111122111222211221212211111221112122221111111111111111111111111111", "positions_angstrom": [[9.705, 2.914, 5.26], [5.353, 4.503, 6.671], [2.316, 9.972, 5.785], [6.174, 3.611, 10.568], [0.91, 6.389, 7.601], [9.189, 6.166, 11.859], [5.229, 0.292, 12.978], [0.956, 6.766, 6.002], [1.59, 7.089, 11.624], [6.154, 0.969, 7.867], [7.594, 1.298, 5.698], [10.492, 2.656, 8.411], [0.578, 3.699, 7.315], [7.557, 8.563, 10.201], [4.962, 2.647, 11.038], [1.54, 7.257, 10.002], [2.145, 10.202, 10.327], [9.18, 1.547, 6.037], [5.376, 9.91, 9.874], [6.654, 5.392, 6.292], [1.152, 3.563, 11.62], [2.301, 10.001, 11.964], [1.204, 1.643, 8.789], [1.306, 0.362, 12.841], [9.135, 9.964, 12.506], [5.475, 1.806, 12.35], [9.199, 4.536, 11.974], [7.882, 5.614, 7.297], [3.874, 9.891, 6.322], [2.011, 6.292, 8.787], [0.151, 6.751, 12.254], [6.379, 6.218, 9.948], [5.508, 2.968, 6.154], [2.55, 5.809, 11.941], [10.183, 0.298, 5.687], [0.75, 9.684, 6.251], [4.953, 0.424, 5.619], [7.717, 7.1, 9.583], [9.308, 1.839, 7.636], [2.421, 4.429, 11.107], [10.093, 10.485, 10.034], [3.362, 9.093, 15.145], [0.666, 5.363, 5.178], [6.073, 1.426, 6.301], [3.725, 6.947, 6.484], [9.153, 5.271, 6.453], [5.13, 4.514, 8.292], [2.267, 4.829, 9.521], [10.073, 3.369, 11.322], [10.303, 4.247, 5.994], [4.221, 5.457, 6.027], [9.88, 3.334, 9.723], [1.0, 0.082, 9.238], [7.645, 0.61, 10.623], [6.315, 4.692, 9.389], [3.804, 10.355, 7.886], [9.578, 1.904, 11.888], [2.442, 7.147, 5.548], [4.506, 8.368, 6.247], [0.769, 9.697, 7.884], [0.193, 8.203, 5.785], [6.712, 9.794, 10.729], [6.304, 9.684, 12.333], [7.91, 7.113, 7.948], [4.909, 0.551, 8.836], [2.172, 8.416, 12.274], [7.689, 4.542, 8.519], [4.445, 1.788, 9.767], [3.37, 6.848, 8.08], [3.808, 10.383, 12.41], [9.028, 6.461, 10.254], [9.148, 0.44, 11.232], [0.871, 6.58, 24.383], [0.862, 2.578, 22.815], [0.87, 5.103, 22.999], [4.369, 1.326, 24.395], [9.535, 9.046, 21.131], [6.98, 0.838, 16.217], [2.62, 5.429, 24.815], [0.91, 2.852, 20.599], [6.328, 7.896, 15.373], [6.122, 6.546, 20.384], [6.118, 3.989, 23.289], [6.12, 0.178, 24.821], [0.867, 1.323, 24.395], [7.866, 10.356, 23.001], [4.461, 8.937, 19.193], [2.652, 3.752, 21.265], [0.926, 4.259, 19.125], [3.272, 1.43, 15.242], [4.33, 2.689, 20.621], [6.139, 10.388, 19.332], [7.869, 6.579, 24.386], [4.365, 7.827, 22.808], [0.869, 10.358, 22.994], [9.538, 4.985, 18.994], [2.617, 2.62, 24.769], [7.864, 2.579, 22.809], [5.994, 2.088, 19.079], [4.467, 7.621, 20.671], [6.121, 7.869, 24.763], [7.868, 1.328, 24.393], [4.37, 10.354, 23.006], [2.619, 3.987, 23.293], [7.667, 0.636, 20.484], [9.964, 1.59, 19.867], [8.788, 6.56, 17.779], [2.784, 10.403, 17.501], [6.118, 9.241, 23.291], [9.618, 9.244, 23.279], [9.314, 10.268, 19.328], [5.894, 3.774, 17.945], [4.394, 4.215, 19.284], [4.369, 6.574, 24.39], [2.612, 7.872, 24.76], [9.611, 2.623, 24.771], [7.864, 7.829, 22.8], [0.893, 7.856, 20.669], [7.824, 3.969, 18.973], [9.62, 5.434, 24.813], [4.368, 5.103, 23.0], [6.115, 9.001, 21.195], [9.619, 7.874, 24.75], [2.834, 10.251, 19.549], [4.365, 2.575, 22.81], [2.617, 9.24, 23.285], [7.926, 0.6, 17.912], [6.162, 2.675, 16.17], [9.523, 3.868, 21.038], [4.174, 4.243, 16.879], [7.741, 7.663, 20.686], [9.62, 0.179, 24.811], [6.119, 5.428, 24.814], [9.712, 6.625, 20.237], [2.669, 9.023, 21.224], [7.82, 2.608, 20.57], [2.614, 0.177, 24.814], [2.335, 1.672, 19.832], [7.868, 5.106, 22.998], [0.871, 7.828, 22.796], [6.116, 2.62, 24.764], [9.617, 3.991, 23.294], [6.135, 3.492, 21.256], [2.591, 6.77, 20.035], [8.344, 0.098, 15.003], [8.055, 6.851, 12.717], [2.76, 5.378, 18.228], [0.483, 1.629, 16.15], [0.332, 3.343, 15.81], [4.521, 0.652, 20.39], [3.72, 3.556, 11.537], [9.848, 9.206, 17.494], [4.914, 5.531, 14.552], [4.067, 6.94, 17.019], [5.443, 10.373, 17.144], [0.89, 9.451, 19.466], [3.821, 10.44, 16.048], [10.159, 0.891, 14.023], [6.542, 5.534, 16.958], [9.856, 4.24, 17.002], [1.004, 6.786, 17.364], [1.928, 4.076, 15.513], [5.532, 0.276, 14.56], [9.583, 7.654, 15.185], [5.413, 6.492, 15.97], [9.958, 3.156, 14.295], [9.967, 7.56, 16.904], [4.16, 3.46, 15.0], [7.908, 8.607, 13.879], [7.669, 8.877, 19.155]]}, "structure_after_r2SCAN": {"cell_angstrom": [10.5, 10.5, 30.0], "elements": "O Si O O O Si Si Si Si O O Si O O Si O O Si O O O Si O O O O O Si Si Si O O O O O Si O Si O Si O O O Si Si O O O Si Si O O Si O Si O O O O O O Si O O Si O O O O O O Si Hf O O Hf O Hf O Hf O O Hf O Hf O O O O O Hf Hf Hf O O Hf O O O Hf O Hf O Hf O O O O Hf Hf Hf Hf O Hf O O O Hf O O O O O Hf O Hf O O O O Hf O O O O Hf O O O O O Hf O O O O Y O Mo O O O O O O O Mo Y O O O O O O Mo O Mo Y Y O", "tags": "00010110100001111010110111100011010001011100000110011110100001100101011122221121112222111111222122112222111122111222211221212211111221112122221111111111111111111111111111", "positions_angstrom": [[9.705, 2.914, 5.26], [5.353, 4.503, 6.671], [2.316, 9.972, 5.785], [6.155, 3.64, 10.566], [0.91, 6.389, 7.601], [9.18, 6.199, 11.864], [5.208, 0.336, 12.936], [0.956, 6.766, 6.002], [1.593, 7.099, 11.623], [6.154, 0.969, 7.867], [7.594, 1.298, 5.698], [10.492, 2.656, 8.411], [0.578, 3.699, 7.315], [7.547, 8.586, 10.189], [4.942, 2.668, 11.0], [1.538, 7.256, 10.0], [2.122, 10.199, 10.323], [9.18, 1.547, 6.037], [5.368, 9.921, 9.878], [6.654, 5.392, 6.292], [1.124, 3.616, 11.616], [2.283, 10.018, 11.961], [1.204, 1.643, 8.789], [1.305, 0.403, 12.832], [9.15, 10.008, 12.483], [5.473, 1.824, 12.286], [9.144, 4.565, 11.943], [7.882, 5.614, 7.297], [3.874, 9.891, 6.322], [2.011, 6.292, 8.787], [0.166, 6.72, 12.251], [6.387, 6.232, 9.941], [5.508, 2.968, 6.154], [2.574, 5.827, 11.926], [10.183, 0.298, 5.687], [0.75, 9.684, 6.251], [4.953, 0.424, 5.619], [7.72, 7.123, 9.58], [9.308, 1.839, 7.636], [2.408, 4.449, 11.095], [10.069, 10.522, 10.008], [3.297, 9.303, 15.046], [0.666, 5.363, 5.178], [6.073, 1.426, 6.301], [3.725, 6.947, 6.484], [9.153, 5.271, 6.453], [5.13, 4.514, 8.292], [2.26, 4.83, 9.508], [10.047, 3.41, 11.311], [10.303, 4.247, 5.994], [4.221, 5.457, 6.027], [9.881, 3.358, 9.708], [0.988, 0.085, 9.235], [7.634, 0.637, 10.607], [6.316, 4.709, 9.384], [3.804, 10.355, 7.886], [9.567, 1.942, 11.868], [2.442, 7.147, 5.548], [4.506, 8.368, 6.247], [0.769, 9.697, 7.884], [0.193, 8.203, 5.785], [6.71, 9.817, 10.723], [6.295, 9.722, 12.321], [7.91, 7.113, 7.948], [4.909, 0.551, 8.836], [2.152, 8.434, 12.276], [7.689, 4.542, 8.519], [4.431, 1.805, 9.733], [3.37, 6.848, 8.08], [3.801, 10.404, 12.36], [9.031, 6.504, 10.26], [9.139, 0.479, 11.216], [0.828, 6.849, 24.256], [0.819, 2.847, 22.688], [0.827, 5.372, 22.872], [4.325, 1.595, 24.269], [9.488, 9.309, 21.006], [6.937, 1.053, 16.109], [2.577, 5.698, 24.688], [0.874, 3.131, 20.47], [6.284, 8.074, 15.293], [6.079, 6.834, 20.252], [6.075, 4.258, 23.162], [6.077, 0.447, 24.695], [0.824, 1.592, 24.268], [7.823, 10.625, 22.874], [4.415, 9.215, 19.08], [2.612, 4.027, 21.131], [0.894, 4.535, 18.989], [3.289, 1.645, 15.165], [4.297, 2.96, 20.502], [6.088, 10.65, 19.224], [7.826, 6.848, 24.259], [4.322, 8.096, 22.681], [0.825, 10.627, 22.867], [9.507, 5.247, 18.856], [2.574, 2.889, 24.643], [7.821, 2.848, 22.683], [5.968, 2.34, 18.966], [4.425, 7.898, 20.554], [6.078, 8.138, 24.636], [7.825, 1.596, 24.267], [4.326, 10.623, 22.88], [2.575, 4.256, 23.167], [7.633, 0.898, 20.368], [9.901, 1.878, 19.739], [8.811, 6.816, 17.605], [2.71, 10.608, 17.389], [6.075, 9.51, 23.164], [9.574, 9.513, 23.153], [9.273, 10.545, 19.21], [5.896, 4.021, 17.832], [4.372, 4.463, 19.14], [4.326, 6.843, 24.264], [2.569, 8.141, 24.634], [9.568, 2.892, 24.645], [7.821, 8.098, 22.674], [0.85, 8.123, 20.545], [7.796, 4.234, 18.856], [9.576, 5.703, 24.686], [4.325, 5.372, 22.873], [6.07, 9.276, 21.069], [9.576, 8.143, 24.624], [2.782, 10.524, 19.434], [4.322, 2.844, 22.683], [2.574, 9.509, 23.159], [7.89, 0.867, 17.788], [6.133, 2.903, 16.057], [9.492, 4.146, 20.912], [4.215, 4.581, 16.73], [7.699, 7.938, 20.564], [9.577, 0.448, 24.684], [6.076, 5.696, 24.687], [9.669, 6.895, 20.089], [2.622, 9.296, 21.1], [7.792, 2.867, 20.458], [2.571, 0.446, 24.687], [2.272, 1.938, 19.694], [7.825, 5.375, 22.871], [0.828, 8.097, 22.67], [6.072, 2.889, 24.638], [9.574, 4.26, 23.168], [6.098, 3.766, 21.125], [2.558, 7.038, 19.918], [8.286, 0.275, 14.903], [8.072, 6.911, 12.732], [2.749, 5.644, 18.116], [0.434, 1.783, 16.138], [0.319, 3.49, 15.744], [4.468, 0.932, 20.268], [3.696, 3.56, 11.515], [9.826, 9.471, 17.379], [4.918, 5.74, 14.421], [4.039, 7.2, 16.918], [5.393, 10.616, 17.061], [0.842, 9.719, 19.36], [3.78, 10.633, 15.964], [10.168, 0.966, 14.026], [6.555, 5.78, 16.871], [9.807, 4.431, 16.869], [1.036, 7.078, 17.275], [1.928, 4.206, 15.502], [5.49, 0.392, 14.512], [9.689, 7.956, 15.05], [5.366, 6.667, 15.882], [10.031, 3.256, 14.19], [10.007, 7.834, 16.783], [4.16, 3.689, 14.906], [7.899, 8.705, 13.85], [7.631, 9.146, 19.031]]}, "run_times": ["melt and quench of 2 cells with the learned potential PET-MAD, 64 runs (170 atoms): 2,051 to 5,493 s each on 4 vCPUs (AMD EPYC, Intel Xeon).", "r²SCAN relaxation, 128 runs (170 atoms): 131 to 1,350 s each on 16 vCPUs (AMD EPYC, Intel Xeon).", "HSE06 single point, 4 runs (170 atoms): 487 to 845 s each on 16 vCPUs (AMD EPYC, Intel Xeon)."]}